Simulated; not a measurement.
{"formula": "Au5Zn8", "space_group": "I-43m", "property": "optical response and colour of a metal", "method": {"name": "r²SCAN", "program": "dft", "known_error": "In our tests on 21 metals, its reflectance near 633 nm missed the measured one by 4 percentage points in the median, but by 19 to 28 in copper, TiN and AuAl₂, and in an earlier test by 38 in VN."}, "notes": ["The spectrum is that of independent particles, without local fields or spin–orbit coupling. The free electrons' damping isn't calculated, but taken as 0.1 eV. The transitions between bands are smeared by 0.1 eV, and their lifetimes, which would smooth peaks and dips, are left out.", "A reflectance is a flat surface's at normal incidence, and the colour is that of its mirror reflection in daylight. They and ε are means over polarisations. The film is free-standing and has that mean ε, and the sunlight is AM1.5G. The sphere is far smaller than the wavelength, and a value for a range is a mean over photon energy.", "r²SCAN puts the filled d bands of Au too high, so any transitions from them begin too low, in a true metal by some tenths of an eV.", "The lowest plasmon is taken as the first energy at which ε₁ rises through zero with an ε₂ under 2, or under 5 if that zero is sharp. The strongest peak of energy loss can lie far higher. Over 8 eV ε₁ often grazes zero, so the plasmon can be many eV wide, and another zero could have counted. Its energy hasn't been tested against measurement."], "values": {"unscreened_plasma_energy_of_free_electrons_eV": 5.53, "lowest_plasmon_eV": 13.25, "interband_onset_eV": null, "reflectance_percent": {"450 nm": 69, "550 nm": 72, "633 nm": 71, "650 nm": 71}, "permittivity_at_633_nm": {"ε1": -16, "ε2": 35}, "interband_ε2": {"0.5 eV": 24, "0.75 eV": 23, "1 eV": 40, "1.25 eV": 54, "1.5 eV": 56, "2 eV": 33, "3 eV": 14, "5 eV": 3.4}, "plasmonic_quality_−ε1/ε2_at_633_nm": 0.45, "colour_CIELAB": {"L*": 88, "a*": -1, "b*": 2, "C*": 2}, "sunlight_absorbed_by_an_opaque_piece_percent": 30, "daylight_through_a_10_nm_film_percent": 13, "absorption_of_a_small_sphere_in_water_um2_per_um3": {"400 to 700 nm": 10, "700 to 1350 nm": 2.7}, "mean_interband_ε2_from_800_to_2500_nm": 40}, "structure": {"cell": {"a": 9.304}, "sites": [["Au", "8c", 0.1894, 0.1894, 0.1894], ["Au", "12e", 0.3517, 0, 0], ["Zn", "8c", 0.3936, 0.3936, 0.3936], ["Zn", "24g", 0.1836, 0.1836, 0.4735]], "relaxed_in": "r²SCAN", "starting_structure": "a measured one from the Crystallography Open Database"}, "ground_state": {"method": "r²SCAN", "program": "dft", "energy_above_hull_meV_per_atom": 26, "magnetic_order": "none"}, "notes_on_the_results": {"notes": ["The mean ε₁ first rises through zero at 0.83 eV, but with an ε₂ of 32 that is too damped to count as a plasmon. The lowest zero that is sharp, or has little loss, is the plasmon at 13.25 eV.", "Up to 8 eV, the mean ε₂ of the transitions between bands has a local peak of 60 at 1.4 eV. It is already over 1 at 0.3 eV, the lowest energy that is looked at, so no onset is given. A clear window, in which it stays under 1 just above the plasmon, is looked for only where the plasmon lies under 5 eV.", "The absorption of a small sphere of it in water has no strong, clear peak between 0.5 and 5 eV, but rises to 151 μm² per μm³ by 5 eV. The sphere's plasmon needs ε₁ near −3.5 and a small ε₂."]}, "run_times": {"this_property": ["r²SCAN single point with independent-particle optics (26 atoms, 6×6×6 k-mesh, 121 empty bands): 65 min on 4 vCPUs (AMD EPYC)."]}}